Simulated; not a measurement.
{"property": "how strain changes a point defect's energies", "host": "WC-type TaN", "formula": "TaN", "defect": "Li on a site of Ta", "symbol": "Li_Ta", "method": "Plane-wave PAW DFT, in a supercell of 96 sites with 5×5×4 k-points, Methfessel–Paxton smearing of 0.2 eV and the defect's own symmetry, at 0 K and without vibrations, dispersion or spin–orbit coupling. It started on that site and was rattled and relaxed, and no other site was searched. PBEsol relaxed the atoms to 0.005 eV/Å without strain, and to 0.01 at each strain of the series. r²SCAN and RPBE each moved the atoms again, without strain. Each method has its own lattice and elastic constants, and its cutoff's middle is 510 eV in PBEsol, 570 eV in r²SCAN and 510 eV in RPBE. Each relaxed cell was searched for lower electronic states of that symmetry. A strained one starts from the unstrained structure and magnetic order, so another form may come lower under strain. Dipoles come from the stress less the perfect supercell's, averaged over the defect's own symmetry.", "known_error": "On about 4×4×4 k-points the main method (PBEsol, or RPBE in Fe, Co and Ni) missed 63 measured volumes of solutes and vacancies in elemental metals by just over 25% of their mean size on average, with every clear sign right, which narrowly fails a mark that was set beforehand. It was worst in iron and for both vacancies that were checked, whose contractions came out about twice the measured ones. No compound was checked. The series' departures from straight lines depend on the k-mesh, and are unsure.", "definitions": "Strain and stress are positive in tension. The conventional cell's a lies along x and its b in the plane of x and y, and tensors are listed as xx, yy, zz, yz, xz and xy. The elastic dipole is minus the formation energy's slope in the strain, with the atoms' chemical potentials fixed. The relaxation volume is that energy's slope in the pressure, where 1 Å³ is 6.24 meV/GPa. It's the crystal's change of volume at a fixed number of sites. An atom's listed neighbours are only its nearest, and may leave out bonds that are over about a tenth longer. Under biaxial strain the crystal is a film on the named plane with a free face, and under uniaxial stress a bar along the named direction with free sides, both by linear elasticity.", "notes": ["In this host the slopes under biaxial strain or uniaxial stress may depend on the k-mesh. In three of eight repeats on a finer k-mesh in non-cubic metals, a single defect's slope under biaxial strain or uniaxial stress moved by 12 to 17%, while its volume held."], "host_crystal": {"space_group": "P-6m2", "a_b_c_Å": {"PBEsol": [2.924, 2.924, 2.871], "r²SCAN": [2.936, 2.936, 2.885], "RPBE": [2.964, 2.964, 2.913]}, "volume_per_atom_Å3": {"PBEsol": 10.63, "r²SCAN": 10.77, "RPBE": 11.08}, "bulk_modulus_GPa": {"PBEsol": 359, "r²SCAN": 356, "RPBE": 319}, "elastic_constants_in_PBEsol_GPa": {"C11": 666, "C12": 216, "C13": 156, "C33": 852, "C44": 254, "C66": 225}}, "structure_in_PBEsol": {"point_group_within_0.04_Å": "-6m2", "in_words": "One Li has 6 N at 2.28 Å, and lies on a site of Ta, which in the perfect crystal has 6 neighbours at a mean 2.22 Å.", "nearest_atoms_Å": ["Li 0.00 0.00 0.00", "N 0.00 1.76 -1.46", "N 1.52 -0.88 -1.46", "N -1.52 -0.88 -1.46", "N 0.00 1.76 1.46", "N 1.52 -0.88 1.46", "N -1.52 -0.88 1.46"]}, "change_in_the_cell's_moment_μB": {"PBEsol": 0.0, "r²SCAN": 2.6, "RPBE": 0.0}, "guest's_moment_μB": {"PBEsol": 0.0, "r²SCAN": 0.1, "RPBE": 0.0}, "Bader_charges_and_volumes_in_PBEsol": "Li +0.85 e and 3.0 Å³; the perfect host's N -1.57 e and 9.6 Å³; the perfect host's Ta +1.57 e and 11.6 Å³", "elastic_dipole_eV": {"PBEsol": [-1.4, -1.4, -15.4, 0.0, 0.0, 0.0], "r²SCAN": [-1.0, -1.0, -13.7, 0.0, 0.0, 0.0], "RPBE": [-0.4, -0.4, -14.1, 0.0, 0.0, 0.0]}, "relaxation_volume_Å3": {"PBEsol": -2.4, "r²SCAN": -2.1, "RPBE": -2.2}, "slopes_of_the_formation_energy": {"meV_per_%_of_biaxial_strain": {"(0 0 1)": {"PBEsol": -29, "r²SCAN": -27, "RPBE": -39}}, "meV_per_%_of_strain_under_uniaxial_stress": {"[1 0 0]": {"PBEsol": -10, "r²SCAN": -9, "RPBE": -14}}}, "agreement_of_the_methods": "Each of the defect's volumes and slopes has 3 methods. Of the 3 that aren't close to zero, they agree on every sign, and their range is a median 31% of the largest size.", "series_in_PBEsol": {"hydrostatic_pressure": {"volume_change_%": [-1.5, 0.0, 1.5], "pressure_GPa": [5.57, 0.0, -5.19], "defect": {"change_in_formation_energy_meV": [-91, 0, 73], "mean_distance_from_Li_to_its_6_nearest_N_Å": [2.267, 2.284, 2.302]}}, "biaxial_strain_on_(0 0 1)": {"strain_%": [-2.0, -1.0, 0.0, 1.0, 2.0], "stress_GPa": [-17.87, -8.59, 0.0, 7.93, 15.24], "volume_change_per_unit_strain": 1.63, "defect": {"change_in_formation_energy_meV": [0, 14, 0, -42, -110], "mean_distance_from_Li_to_its_6_nearest_N_Å": [2.251, 2.268, 2.284, 2.301, 2.318]}}, "uniaxial_stress_along_[1 0 0]": {"strain_%": [-1.0, 0.0, 1.0], "stress_GPa": [-6.01, 0.0, 5.63], "volume_change_per_unit_strain": 0.58, "defect": {"change_in_formation_energy_meV": [10, 0, -11], "mean_distance_from_Li_to_its_6_nearest_N_Å": [2.278, 2.284, 2.29]}}}, "run_times": ["PBEsol relaxation, in the DFT code (96 atoms): 153 s on 32 vCPUs (Intel Xeon).", "PBEsol relaxation and search for lower states of the perfect supercell, in the DFT code (96 atoms): 102 s on 32 vCPUs (AMD EPYC).", "PBEsol relaxation and search for lower states, in the DFT code (96 atoms): 399 s on 32 vCPUs (AMD EPYC).", "PBEsol relaxations and searches for lower states under strain of the perfect supercell, in the DFT code, 3 runs (96 atoms): 244 to 500 s each on 32 vCPUs (AMD EPYC).", "PBEsol relaxations and searches for lower states under strain, in the DFT code, 3 runs (96 atoms): 640 to 1,873 s each on 32 vCPUs (AMD EPYC, AMD EPYC 9755).", "r²SCAN relaxation and search for lower states of the perfect supercell, in the DFT code (96 atoms): 177 s on 32 vCPUs (AMD EPYC).", "r²SCAN relaxation and search for lower states, in the DFT code (96 atoms): 1,168 s on 32 vCPUs (AMD EPYC 9755).", "RPBE relaxation and search for lower states of the perfect supercell, in the DFT code (96 atoms): 99 s on 32 vCPUs (AMD EPYC).", "RPBE relaxation and search for lower states, in the DFT code (96 atoms): 1,930 s on 32 vCPUs (Intel Xeon)."]}